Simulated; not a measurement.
{"formula": "Y11Ir5O28", "space_group": "P1", "property": "band gap", "method": {"name": "HSE06, without phonons or spin–orbit coupling", "program": "dft", "known_error": "In our one test on a magnet of a 4d or 5d metal HSE06's gap was about 2 eV wider than the measured one, and in 44 magnetic insulators of 3d metals it missed by 0.7 eV on average."}, "notes": ["The least direct gap is taken within one spin.", "HSE06's band edges were sought on its k-mesh, at points where the ground state's bands lie at or near their edges, and where its own levels pointed to a narrower gap. So a place that symmetry doesn't fix is usually taken from those bands, and is only rough.", "HSE06 with spin–orbit coupling isn't set up here for magnets.", "Spin–orbit coupling, which is left out, may change this gap.", "An atomic sphere holds only a third to three quarters of a 4d or 5d ion's spin.", "Coordinates of k are in the reciprocal axes of the conventional cell.", "The remaining notes are on the crystal's structure and ground state.", "Without a U, r²SCAN can turn an insulating oxide or halide with moments into a metal.", "The magnetic orders were compared without spin–orbit coupling, which is strong on Ir, and can change which is lowest.", "r²SCAN can give a metal moments that are too large, or that the real one lacks, and can choose the wrong order."], "caution": "Some of these results are doubtful; see the notes after them.", "structure": {"cell": {"a": 6.387, "b": 7.31, "c": 12.707, "alpha": 106.58, "beta": 100.14, "gamma": 89.99}, "sites": [["Y", "1a", 0, 0, 0], ["Y", "1a", 0.004, 0.0183, 0.5224], ["Y", "1a", 0.0358, 0.5139, 0.033], ["Y", "1a", 0.0406, 0.503, 0.5093], ["Y", "1a", 0.2416, 0.884, 0.7654], ["Y", "1a", 0.3026, 0.3872, 0.7637], ["Y", "1a", 0.503, 0.7653, 0.0247], ["Y", "1a", 0.5197, 0.2618, 0.5149], ["Y", "1a", 0.521, 0.2606, 0.0168], ["Y", "1a", 0.74, 0.1362, 0.2707], ["Y", "1a", 0.801, 0.6356, 0.2671], ["Ir", "1a", 0.2757, 0.8843, 0.2713], ["Ir", "1a", 0.2759, 0.3864, 0.2687], ["Ir", "1a", 0.5211, 0.762, 0.5165], ["Ir", "1a", 0.7647, 0.1333, 0.7635], ["Ir", "1a", 0.7666, 0.6353, 0.762], ["O", "1a", 0.0443, 0.5864, 0.7085], ["O", "1a", 0.0491, 0.1411, 0.7217], ["O", "1a", 0.1634, 0.6153, 0.2303], ["O", "1a", 0.1811, 0.8341, 0.1081], ["O", "1a", 0.181, 0.273, 0.108], ["O", "1a", 0.225, 0.2816, 0.5741], ["O", "1a", 0.2427, 0.8009, 0.577], ["O", "1a", 0.3119, 0.9788, 0.9471], ["O", "1a", 0.3188, 0.4734, 0.9483], ["O", "1a", 0.3693, 0.5041, 0.4318], ["O", "1a", 0.3837, 0.1591, 0.3144], ["O", "1a", 0.4083, 0.9288, 0.4273], ["O", "1a", 0.483, 0.1298, 0.8025], ["O", "1a", 0.489, 0.6815, 0.8112], ["O", "1a", 0.5575, 0.8411, 0.2261], ["O", "1a", 0.5579, 0.3891, 0.2272], ["O", "1a", 0.6315, 0.5966, 0.6071], ["O", "1a", 0.6615, 0.3624, 0.7196], ["O", "1a", 0.6734, 0.0173, 0.6014], ["O", "1a", 0.7174, 0.0405, 0.0849], ["O", "1a", 0.7235, 0.5484, 0.0842], ["O", "1a", 0.7987, 0.7205, 0.4557], ["O", "1a", 0.8191, 0.2401, 0.4604], ["O", "1a", 0.8502, 0.2418, 0.9263], ["O", "1a", 0.8753, 0.9037, 0.8002], ["O", "1a", 0.8819, 0.6758, 0.9173], ["O", "1a", 0.9914, 0.3816, 0.3125], ["O", "1a", 0.9966, 0.9339, 0.3222]], "relaxed_in": "r²SCAN", "starting_structure": "a guess, made by putting other elements into another crystal's structure, and relaxing or resizing it with learned potentials"}, "values": {"band_gap_eV": 0.35, "gap_type": "indirect", "valence_top_at": "zone-boundary point k = (0, 0.5, 0)", "conduction_bottom_at": "zone-boundary point k = (0.5, −0.5, 0)", "least_direct_gap_eV": 0.44, "least_direct_gap_at": "near k = (0, −0.5, 0.47)", "band_gap_with_spin_orbit_eV": null, "sizes_of_the_largest_moments_within_atomic_spheres_μB": {"Ir": 0.92, "O": 0.18}}, "ground_state": {"method": "r²SCAN", "program": "dft", "energy_above_hull_meV_per_atom": 7, "band_gap_eV": 0.0, "band_gap_with_spin_orbit_eV": 0.0, "magnetic_order": "ferrimagnetic", "kind_of_order_is_decided_in_this_method": false}, "notes_on_the_results": {"notes": ["Both edges belong to the minority spin.", "HSE06 can hold up moments and open a false gap in a compound of a 4d or 5d metal that is really a metal, as many ruthenates and molybdates are.", "The remaining notes are on the crystal's structure and ground state.", "The magnetic order is undecided, since the lowest states are too close to rank with confidence.", "Spin–orbit coupling takes the ground state's density of states at the Fermi level from 0.12 to 0.15 per eV per atom."]}, "run_times": {"this_property": ["HSE06 single point with band energies, 3 runs (44 atoms, 24 k-points, spin-polarised): from 3.8 min (bands at 8 k-points) to 5.5 min (bands at 14 k-points) on 32 vCPUs (AMD EPYC), summing to 13 min.", "PBEsol+U single point, 6 runs (44 atoms, 6 k-points, spin-polarised): 31 to 39 s each on 4 vCPUs (AMD EPYC), summing to 3.6 min.", "PBEsol+U search for the lowest filling of the orbitals (44 atoms, 6 k-points, spin-polarised, light settings): 5.1 min on 4 vCPUs (AMD EPYC).", "PBEsol+U single point (44 atoms, 6 k-points, spin-polarised): 80 s on 4 vCPUs (AMD EPYC).", "Together these used 7.8 vCPU-hours."]}}